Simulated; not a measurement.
{"formula": "La2TaIr4Ge3", "space_group": "P-4m2", "property": "optical response and colour of a metal", "method": {"name": "r²SCAN", "program": "dft", "known_error": "In our tests on 21 metals, its reflectance near 633 nm missed the measured one by 4 percentage points in the median, but by 19 to 28 in copper, TiN and AuAl₂, and in an earlier test by 38 in VN."}, "notes": ["The spectrum is that of independent particles, without local fields or spin–orbit coupling. The free electrons' damping isn't calculated, but taken as 0.1 eV. The transitions between bands are smeared by 0.1 eV, and their lifetimes, which would smooth peaks and dips, are left out.", "A reflectance is a flat surface's at normal incidence, and the colour is that of its mirror reflection in daylight. They and ε are means over polarisations. The film is free-standing and has that mean ε, and the sunlight is AM1.5G. The sphere is far smaller than the wavelength, and a value for a range is a mean over photon energy. The dip is the lowest clear local minimum from 390 to 750 nm, and its place is only rough.", "r²SCAN misplaces the f levels of La, so the transitions from or to them are unreliable.", "The lowest plasmon is taken as the first energy at which ε₁ rises through zero with an ε₂ under 2, or under 5 if that zero is sharp. The strongest peak of energy loss can lie far higher. Over 8 eV ε₁ often grazes zero, so the plasmon can be many eV wide, and another zero could have counted. Its energy hasn't been tested against measurement."], "structure": {"cell": {"a": 4.241, "c": 10.606}, "sites": [["La", "2g", 0, 0.5, 0.2573], ["Ta", "1a", 0, 0, 0], ["Ir", "1c", 0.5, 0.5, 0.5], ["Ir", "1d", 0, 0, 0.5], ["Ir", "2g", 0, 0.5, 0.8634], ["Ge", "1b", 0.5, 0.5, 0], ["Ge", "2g", 0, 0.5, 0.6261]], "relaxed_in": "r²SCAN", "starting_structure": "a calculated one from the Alexandria database"}, "values": {"unscreened_plasma_energy_of_free_electrons_eV": 2.26, "least_unscreened_plasma_energy_over_polarisations_eV": 1.25, "polarisation_of_plasmon_and_onset": "across c", "lowest_plasmon_eV": 15.55, "interband_onset_eV": null, "reflectance_percent": {"450 nm": 45, "550 nm": 41, "633 nm": 42, "650 nm": 43}, "permittivity_at_633_nm": {"ε1": 8.6, "ε2": 14}, "dip_in_reflectance": {"wavelength_nm": 540, "reflectance_percent": 41}, "interband_ε2": {"0.5 eV": 52, "0.75 eV": 33, "1 eV": 28, "1.25 eV": 20, "1.5 eV": 18, "2 eV": 14, "3 eV": 17, "5 eV": 11}, "colour_CIELAB": {"L*": 71, "a*": 2, "b*": -4, "C*": 4}, "sunlight_absorbed_by_an_opaque_piece_percent": 52, "daylight_through_a_10_nm_film_percent": 30, "width_of_hyperbolic_range_eV": 0.0, "absorption_of_a_small_sphere_in_water_um2_per_um3": {"400 to 700 nm": 11, "700 to 1350 nm": 5.7}, "mean_interband_ε2_from_800_to_2500_nm": 28}, "ground_state": {"method": "r²SCAN", "program": "dft", "energy_above_hull_meV_per_atom": 21, "magnetic_order": "none"}, "notes_on_the_results": {"notes": ["The free electrons' plasma energy is 2.26 eV (2.6 across c and 1.2 along c). The plasmon is given for light polarised across c, where the crystal conducts best. That polarisation's ε₁ first rises through zero at 0.94 eV, but with an ε₂ of 18 that is too damped to count as a plasmon. The lowest zero that is sharp, or has little loss, is the plasmon at 15.55 eV.", "Up to 8 eV, the mean ε₂ of the transitions between bands has a local peak of 18 at 3.1 eV. For light polarised across c, the ε₂ of the transitions between bands is already over 1 at 0.3 eV, the lowest energy that is looked at, so no onset is given. A clear window, in which it stays under 1 just above the plasmon, is looked for only where the plasmon lies under 5 eV.", "At 633 nm, depending on the polarisation, it reflects 44% across c and 39% along c, a contrast of 5 points.", "The absorption of a small sphere of it in water has no strong, clear peak between 0.5 and 5 eV, but rises to 43 μm² per μm³ by 5 eV. The sphere's plasmon needs ε₁ near −3.5 and a small ε₂.", "From 5.13 eV to 6.16 eV, ε₁ is negative for one polarisation and positive for another, and that is the widest of several such stretches. But to count as hyperbolic it has to be larger in size than ε₂ in both, and no such range is 0.05 eV wide. Within that stretch it comes nearest at 6.00 eV, where ε is 1.1 + 9.6i across c and −1.2 + 8.8i along c."]}, "run_times": {"this_property": ["r²SCAN single point with independent-particle optics (10 atoms, 300 k-points, 75-point k-mesh for the optics, 179 bands, k·p interpolation between the k-points): 1.8 min on 4 vCPUs (AMD EPYC)."]}}